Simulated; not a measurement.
{"formula": "CaScOsO6", "space_group": "P-31c", "property": "Bader charges", "method": {"name": "r²SCAN, with Bader's analysis of the density", "program": "our DFT code", "known_error": "In our tests on over 100 crystals, our DFT code's and VASP's mean charges of an element differed by 0.01 e in the median, and by about 0.3 e at most, in perchlorates, where our DFT code's match a calculation with all the electrons."}, "notes": ["A Bader charge is not an oxidation state: in a salt it's usually smaller, and in an alloy it also counts how the atoms share the space.", "Our own script averages the atoms' charges, and gives any maximum of the density on a bond between two like atoms of a non-metal or metalloid to those atoms.", "Electrons between the atoms, as in an electride, count as an atom's unless the density has a maximum there.", "The values leave out spin–orbit coupling.", "The remaining notes are on the crystal's structure and ground state.", "Without a U, r²SCAN can turn an insulating oxide or halide with moments into a metal.", "The magnetic orders were compared without spin–orbit coupling, which is strong on Os, and can change which is lowest.", "r²SCAN can give a metal moments that are too large, or that the real one lacks, and can choose the wrong order."], "caution": "The crystal's structure or ground state is in some doubt; see the notes after the results.", "values": {"mean_charges_e": {"Ca": 1.67, "Sc": 2.1, "Os": 2.77, "O": -1.09}, "mean_basin_volumes_Å3": {"Ca": 12.3, "Sc": 8.4, "Os": 9.4, "O": 14.6}}, "structure": {"cell": {"a": 5.255, "c": 9.815}, "sites": [["Ca", "2b", 0, 0, 0], ["Sc", "2c", "1/3", "2/3", 0.25], ["Os", "2d", "2/3", "1/3", 0.25], ["O", "12i", 0.0298, 0.3783, 0.6423]], "relaxed_in": "r²SCAN", "starting_structure": "a calculated one from the Alexandria database"}, "ground_state": {"method": "r²SCAN", "program": "our DFT code", "energy_above_hull_meV_per_atom": 42, "magnetic_order": "ferromagnetic"}, "notes_on_the_results": {"notes": ["The remaining notes are on the crystal's structure and ground state.", "The Os ions lie on a symmetry axis and, by a rough count from the net moment, may have their d level partly filled. Uniform strains that split it led to no clearly lower state, but no run started from a Jahn–Teller distortion that alternates from ion to ion. So r²SCAN could have missed a gap that needs such a distortion, or an order of the orbitals or charges."]}, "run_times": {"this_property": ["Our DFT code, r²SCAN single point with Bader charges (18 atoms, 600 k-points, spin-polarised): 35 s on 16 vCPUs (Intel Xeon)."]}}